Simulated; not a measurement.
{"formula": "La2MgAlTe5", "space_group": "Cmc2_1", "property": "Bader charges", "method": {"name": "r²SCAN+rVV10, with Bader's analysis of the density", "program": "our DFT code", "known_error": "In our tests on over 100 crystals, our DFT code's and VASP's mean charges of an element differed by 0.01 e in the median, and by about 0.3 e at most, in perchlorates, where our DFT code's match a calculation with all the electrons."}, "notes": ["Sites are numbered by element in the order of the structure's list, and are given only where an element's atoms differ by 0.05 e or more.", "A Bader charge is not an oxidation state: in a salt it's usually smaller, and in an alloy it also counts how the atoms share the space.", "Our own script averages the atoms' charges, and gives any maximum of the density on a bond between two like atoms of a non-metal or metalloid to those atoms.", "Electrons between the atoms, as in an electride, count as an atom's unless the density has a maximum there.", "The values leave out spin–orbit coupling."], "values": {"mean_charges_e": {"La": 1.65, "Mg": 1.63, "Al": 1.91, "Te": -1.37}, "charges_of_unlike_sites_e": {"Te1": -1.41, "Te2": -1.35, "Te3": -1.45, "Te4": -1.34, "Te5": -1.31}, "mean_basin_volumes_Å3": {"La": 24.2, "Mg": 6.9, "Al": 8.5, "Te": 41.9}}, "structure": {"cell": {"a": 4.344, "b": 19.307, "c": 13.036}, "sites": [["La", "4a", 0, 0.1165, 0], ["La", "4a", 0, 0.1292, 0.3681], ["Mg", "4a", 0, 0.208, 0.6583], ["Al", "4a", 0, 0.434, 0.2301], ["Te", "4a", 0, 0.0463, 0.6205], ["Te", "4a", 0, 0.2876, 0.0101], ["Te", "4a", 0, 0.3118, 0.3184], ["Te", "4a", 0, 0.3561, 0.6805], ["Te", "4a", 0, 0.5013, 0.4015]], "relaxed_in": "r²SCAN+rVV10", "starting_structure": "a calculated one from the Alexandria database"}, "ground_state": {"method": "r²SCAN+rVV10", "program": "our DFT code", "energy_above_hull_meV_per_atom": 93, "magnetic_order": "none"}, "run_times": {"this_property": ["Our DFT code, r²SCAN+rVV10 single point with Bader charges (18 atoms, 180 k-points): 68 s on 16 vCPUs (Intel Xeon)."]}}